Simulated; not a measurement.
{"formula": "YbHgSn", "space_group": "P6_3mc", "property": "band gap", "method": {"name": "HSE06, without phonons or spin–orbit coupling", "program": "dft", "known_error": "In our tests HSE06 closed several narrow gaps, of up to 0.3 eV, and an optical one of 0.75 eV. A zero can also be false where the real crystal has a lower symmetry."}, "notes": ["The remaining notes are on the crystal's structure and ground state.", "r²SCAN binds trivalent Yb too weakly, by about 0.6 eV for each Yb atom beyond its usual error, and divalent YbCl₂ by 0.4, in our tests against measurement. It also puts Yb's filled 4f levels too high, which narrows the gap of a compound of divalent Yb or closes it."], "caution": "The crystal's structure or ground state is in some doubt; see the notes after the results.", "structure": {"cell": {"a": 4.826, "c": 7.649}, "sites": [["Yb", "2a", 0, 0, 0], ["Hg", "2b", "1/3", "2/3", 0.1843], ["Sn", "2b", "1/3", "2/3", 0.7825]], "relaxed_in": "r²SCAN", "starting_structure": "a calculated one from the Materials Project"}, "values": {"band_gap_eV": 0.0, "band_gap_with_spin_orbit_eV": null}, "ground_state": {"method": "r²SCAN", "program": "dft", "energy_above_hull_meV_per_atom": 0, "band_gap_eV": 0.0, "band_gap_with_spin_orbit_eV": 0.0, "magnetic_order": "none"}, "notes_on_the_results": {"notes": ["HSE06 with spin–orbit coupling wasn't run, since so plain a metal would have no gap with it either.", "The remaining notes are on the crystal's structure and ground state.", "Learned potentials relaxed some other structures of this formula and put them higher, and DFT didn't calculate them, so one may still be lower.", "Spin–orbit coupling takes the ground state's density of states at the Fermi level from 0.23 to 0.44 per eV per atom."]}, "run_times": {"this_property": ["HSE06 single point with band energies (6 atoms, 144 k-points, bands at 3 k-points): 82 s on 16 vCPUs (AMD EPYC)."]}}